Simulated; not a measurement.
{"formula": "Y2Pt6Ga", "space_group": "C2/m", "property": "optical response and colour of a metal", "method": {"name": "r²SCAN", "program": "dft", "known_error": "In our tests on 21 metals, its reflectance near 633 nm missed the measured one by 4 percentage points in the median, but by 19 to 28 in copper, TiN and AuAl₂, and in an earlier test by 38 in VN."}, "notes": ["The spectrum is that of independent particles, without local fields or spin–orbit coupling. The free electrons' damping isn't calculated, but taken as 0.1 eV. The transitions between bands are smeared by 0.1 eV, and their lifetimes, which would smooth peaks and dips, are left out.", "A reflectance is a flat surface's at normal incidence, and the colour is that of its mirror reflection in daylight. They and ε are means over polarisations. The film is free-standing and has that mean ε, and the sunlight is AM1.5G. The sphere is far smaller than the wavelength, and a value for a range is a mean over photon energy.", "The lowest plasmon is taken as the first energy at which ε₁ rises through zero with an ε₂ under 2, or under 5 if that zero is sharp. The strongest peak of energy loss can lie far higher. Over 8 eV ε₁ often grazes zero, so the plasmon can be many eV wide, and another zero could have counted. Its energy hasn't been tested against measurement."], "structure": {"cell": {"a": 9.598, "b": 5.58, "c": 6.252, "beta": 103.93}, "sites": [["Y", "4i", 0.3548, 0, 0.1387], ["Pt", "4i", 0.1203, 0, 0.691], ["Pt", "8j", 0.1342, 0.258, 0.3105], ["Ga", "2a", 0, 0, 0]], "relaxed_in": "r²SCAN", "starting_structure": "a calculated one from the Alexandria database"}, "values": {"unscreened_plasma_energy_of_free_electrons_eV": 3.85, "least_unscreened_plasma_energy_over_polarisations_eV": 3.55, "polarisation_of_plasmon_and_onset": "in the direction in which the crystal conducts best", "lowest_plasmon_eV": 12.78, "interband_onset_eV": null, "reflectance_percent": {"450 nm": 54, "550 nm": 57, "633 nm": 59, "650 nm": 59}, "permittivity_at_633_nm": {"ε1": -1.0, "ε2": 26}, "interband_ε2": {"0.5 eV": 47, "0.75 eV": 29, "1 eV": 30, "1.25 eV": 29, "1.5 eV": 32, "2 eV": 25, "3 eV": 14, "5 eV": 7.3}, "plasmonic_quality_−ε1/ε2_at_633_nm": 0.04, "colour_CIELAB": {"L*": 80, "a*": 0, "b*": 3, "C*": 3}, "sunlight_absorbed_by_an_opaque_piece_percent": 42, "daylight_through_a_10_nm_film_percent": 19, "width_of_hyperbolic_range_eV": 0.0, "absorption_of_a_small_sphere_in_water_um2_per_um3": {"400 to 700 nm": 14, "700 to 1350 nm": 4.1}, "mean_interband_ε2_from_800_to_2500_nm": 32}, "ground_state": {"method": "r²SCAN", "program": "dft", "energy_above_hull_meV_per_atom": 0, "magnetic_order": "none"}, "notes_on_the_results": {"notes": ["The free electrons' plasma energy is 3.85 eV (4.2 at 24° from a, 3.8 along b and 3.5 at 11° from c). The plasmon is given for light polarised in the direction in which the crystal conducts best. That polarisation's ε₁ first rises through zero at 0.89 eV, but with an ε₂ of 38 that is too damped to count as a plasmon. The lowest zero that is sharp, or has little loss, is the plasmon at 12.78 eV.", "For light polarised in the direction in which the crystal conducts best, the ε₂ of the transitions between bands is already over 1 at 0.3 eV, the lowest energy that is looked at, so no onset is given. A clear window, in which it stays under 1 just above the plasmon, is looked for only where the plasmon lies under 5 eV.", "At 633 nm, by axis, ε is −4.9 + 23i at 5° from a, −0.45 + 26i nearly perpendicular to the ab plane and 2.2 + 29i along b.", "The absorption of a small sphere of it in water has no strong, clear peak between 0.5 and 5 eV, but rises to 68 μm² per μm³ by 5 eV. The sphere's plasmon needs ε₁ near −3.5 and a small ε₂.", "From 5.72 eV to 6.86 eV, ε₁ is negative for one polarisation and positive for another, and that is the widest of several such stretches. But to count as hyperbolic it has to be larger in size than ε₂ in both, and no such range is 0.05 eV wide. Within that stretch it comes nearest at 6.60 eV, where ε is −0.83 + 5.6i along c and 0.32 + 5.8i along b."]}, "run_times": {"this_property": ["r²SCAN single point with independent-particle optics (9 atoms, 384 k-points, 161 bands, k·p interpolation between the k-points): 4.7 min on 4 vCPUs (AMD EPYC)."]}}